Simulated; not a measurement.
{"formula": "La3NbO7", "space_group": "Pnma", "property": "electric field gradients and quadrupole couplings", "method": {"name": "r²SCAN", "program": "dft", "known_error": "In our tests on 74 crystals, 83 quadrupole couplings of various elements lay typically 10% from the measured ones, and within 25% four times in five, though small ones can be far off."}, "notes": ["The gradients are for atoms at rest. Vzz is the tensor's principal value of largest size. A coupling is the size of eQVzz/h, for the isotope's tabulated quadrupole moment Q (Stone, IAEA, INDC(NDS)-0833, 2021). A site's number counts its element's sites in the structure's order.", "The remaining notes are on the crystal's structure and ground state.", "In a wide-gap oxide of Ti, V, Nb, Ta, Mo or W, the gap in r²SCAN is typically 0 to 15% below the measured edge of absorption, by our tests."], "caution": "Some of these results are doubtful; see the notes after them.", "structure": {"cell": {"a": 7.763, "b": 11.17, "c": 7.683}, "sites": [["La", "4c", 0.0077, 0.25, 0.2192], ["La", "8d", 0.2491, 0.5239, 0.0486], ["Nb", "4c", 0.5062, 0.25, 0.752], ["O", "4c", 0.2461, 0.25, 0.6803], ["O", "8d", 0.0331, 0.129, 0.9472], ["O", "8d", 0.0399, 0.6189, 0.4108], ["O", "8d", 0.2535, 0.1187, 0.2744]], "relaxed_in": "r²SCAN", "starting_structure": "a measured one from the Crystallography Open Database"}, "values": {"sites": {"La1": {"Vzz_1e21_V_per_m2": 19.4, "asymmetry": 0.84, "isotope": "139La", "quadrupole_coupling_size_MHz": 96.7, "highest_NQR_line_MHz": 19.2}, "La2": {"Vzz_1e21_V_per_m2": 16.2, "asymmetry": 0.98, "isotope": "139La", "quadrupole_coupling_size_MHz": 80.5, "highest_NQR_line_MHz": 15.5}, "Nb": {"Vzz_1e21_V_per_m2": 5.85, "asymmetry": 0.46, "Vzz_axis": "at 20° to its shortest bond (to O)", "isotope": "93Nb", "quadrupole_coupling_size_MHz": 45.3, "highest_NQR_line_MHz": 7.41}, "O1": {"Vzz_1e21_V_per_m2": -1.49, "asymmetry": 0.01, "isotope": "17O", "quadrupole_coupling_size_MHz": 0.921, "highest_NQR_line_MHz": 0.276}, "O2": {"Vzz_1e21_V_per_m2": -1.17, "asymmetry": 0.49, "isotope": "17O", "quadrupole_coupling_size_MHz": 0.723, "highest_NQR_line_MHz": 0.208}, "O3": {"Vzz_1e21_V_per_m2": 1.46, "asymmetry": 0.77, "isotope": "17O", "quadrupole_coupling_size_MHz": 0.906, "highest_NQR_line_MHz": 0.249}, "O4": {"Vzz_1e21_V_per_m2": 1.19, "asymmetry": 0.84, "isotope": "17O", "quadrupole_coupling_size_MHz": 0.738, "highest_NQR_line_MHz": 0.201}}}, "ground_state": {"method": "r²SCAN", "program": "dft", "energy_above_hull_meV_per_atom": 0, "magnetic_order": "none"}, "notes_on_the_results": {"notes": ["By Löwdin's projections, Nb's d orbitals hold 3.05 electrons, and dxy + dx²−y² − (dxz + dyz)/2 − dz² is +0.06, with z along the axis of Vzz. These counts move charge from anions to cations, so they compare only between sites with like neighbours, and to about 0.03 electron. A positive imbalance makes Vzz more positive, but uneven p orbitals, which aren't counted, often outweigh it.", "Where the asymmetry is near 1, Vzz's sign and axis say little."]}, "run_times": {"this_property": ["r²SCAN single point with electric field gradients (44 atoms, 72 k-points): 12 s on 16 vCPUs (AMD EPYC).", "r²SCAN single point (44 atoms, 72 k-points): 31 s on 16 vCPUs (AMD EPYC).", "Together these used 11 vCPU-minutes."]}}